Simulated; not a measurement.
{"what": "the P 2p, Si 2p and O 1s XPS lines at a defect", "defect": "a dangling bond on Si, backed by three Si (a centre of the Pb family)", "passivant": "P in place of the Si", "place": "0.9 Å into the Si from interface 1, Si(001) under SiO₂", "stack": "SiO₂ on Si(001) (model 3)", "series": ["XPS lines: one dangling bond's passivants (at H106, a dangling bond on Si, backed by three Si (a centre of the Pb family)) in a stack of SiO₂ on Si(001) (model 3), by the passivant"], "model": "The clean cell has 208 atoms and is 10.9 × 10.9 Å in the plane. It repeats 18 Å of Si and 12 Å of amorphous SiO₂, with no vacuum. In the plane the Si has r²SCAN's lattice constant (a = 5.444 Å). The film is one small, fully bonded network of about 2.2 g/cm³, which stands in for the glass. The channel's atoms with one, two and three bonds to O number 2, 5 and 2 at interface 1, and 2, 5 and 0 at interface 2. The cell is one of 48 networks that were annealed by switching bonds under a model of springs, with six H atoms on chosen sorts of site. The learned potential PET-MAD relaxed the lowest, and r²SCAN chose among eight for a low energy, a clean gap, a small field in the channel and a usual density. The cell was aged until 47 anneals and pushes with PET-MAD proposed nothing that r²SCAN put 0.01 eV lower. r²SCAN then relaxed its atoms and its period. A real interface has many local structures, and this is only one. The disorder of so small a cell leaves a built-in field of about 0.5 V/nm in the film, in HSE06, which shifts its levels with depth.", "method": "XPS binding energies by ΔSCF in VASP 6.6.1, with plane waves to 420 eV and PAW potentials, in the screened hybrid HSE06, the meta-GGA r²SCAN and the GGA PBEsol, each self-consistent. A binding energy is the total energy with one core electron taken from one atom, less the ground state's, with the atoms held. The valence electrons relax about the hole. The hole is spherical and has no spin, and the other core electrons are frozen, so there are no multiplets, spin–orbit splittings, satellites or widths. The structures were relaxed beforehand in our DFT code's HSE06. The runs have the one k-point (¼, ¼, ¼). The electron leaves the cell, and the hole's periodic images are removed by this study's own solution of Komsa and Pasquarello's model, with the layers' calculated optical permittivities. That leaves a lone hole at its nearest interface, with the thick layer on each side going on for ever, and with any layer of under 8.5 Å between them as it is. No layer has free carriers. The defect has the lowest form that a search found near its site, from starts that were built by rule or proposed by learned potentials. It's named as it was built, and its bonds show what it became. Only a few of the added and near atoms have a hole. Most near ones were picked for a bond to an added atom or for the largest change of their potential in our DFT code, so they aren't typical. Each charge has the spin that a search for lower electronic states found in our DFT code, and keeps it with the hole. Of the charges that stayed at the defect, those given are up to three that HSE06 has lowest as the Fermi level crosses the gap of Si, with the one at its top, and the neutral one of a bare O vacancy. None under −4 was tried, and those over +4 only for some impurities and added protons. The defect's own images are removed by that model too, with static permittivities, and its cell is lined up with the clean stack at the far atoms. The PAW files are H, O, P_GW and Si_GW. VASP's warning from BRMIX comes once, as a charged cell's run starts from neutral atoms' densities, and is harmless there. Where mixing didn't settle, a run went on by direct minimisation, and any error from FEXCP is that first try's.", "known_errors": "Against measurements, this study's HSE06 values (r²SCAN's at metals) were off on average by 0.32 eV (28.4%) in 55 shifts of atoms at interfaces or defects (with the right sign in 50 of the 51 of 0.3 eV or more), 0.33 eV (12.1%) in 16 shifts between layers (with the right sign in 16 of the 16 of 0.3 eV or more) and 0.42 eV (42% of a typical shift of 1 eV) in 38 lines counted from another element's or from a metal's Fermi level. Our marks are 25% with nine right signs in ten for each of the first two groups, and 0.5 eV for the third. By those, the first misses. Without GeO₂'s values, whose miss led us to change Ge's PAW file, the first group was 0.29 eV (26.6%) off, and the first misses. 49 more measured values have no calculated one. A measured peak's assignment to a bonding is itself often inferred, and some were measured on another shell, as Ga's and Ge's 3d. Of the shifts in the first two groups, Si's 36 were 0.20 eV (10.8%) off; O's 12 were 0.50 eV (32.1%) off. As a test of the frozen core, HSE06's shifts between gas molecules were set against all-electron ΔSCF in PySCF: P 2p was, on average over 2 shifts, 0.44 eV (8%) too large; Si 2p was, on average over 5 shifts, 0.26 eV (12%) too large; O 1s was, on average over 15 shifts, 0.02 eV (1%) off. In r²SCAN, a cell of twice the area moved six shifts in three clean stacks by up to 0.04 eV (4% of a shift of 1 eV), and a 4 × 4 mesh of k-points by up to 0.01. A shift between two layers includes this model's interface dipole. Its error can only be judged from the band offsets, which have the functional's own error too. In our DFT code's HSE06 its barrier for holes from Si into amorphous SiO₂, as a mean over its interfaces, is 0.69 eV (15%) under the median of 4 laboratories' measurements. Over this study's defects the size checks average 0.02, 0.03 and 0.07 eV at charges 0, ±1 and ±2 (about 9, 3 and 6% of the initial-state changes), though far-reaching forms have none. At ±3 and ±4, where few have one, the correction for the defect's images averages 0.4 eV (25%). No higher charge has one, so those are the least sure. ", "conventions": "A shift is positive where the binding energy is higher, and counts from a layer's mean line in the clean stack: Si 2p from that of the Si and O 1s from that of the amorphous SiO₂. A mean line is that of the layer's regular inner atoms, with their mean initial state and the mean screening of up to three of them. A shift's initial-state part is that of the core's Kohn–Sham level in the ground state, and its final-state part is the rest, which comes from how the hole is screened. Each binding energy is calculated as a difference from the same line in a gas, and put on an absolute scale by the measured P 2p₃/₂ at 136.87 eV in PH₃ (as given in Perry, J. Am. Chem. Soc., 97, 4899, 1975, on an old scale that is probably about 0.2 eV low), Si 2p at 107.3 eV in SiH₄ (as given in Ozaki, arXiv:1607.05544, 2016) and O 1s at 539.9 eV in H₂O (as given in Huang, J. Chem. Theory Comput., 20, 7990, 2024). A shift uses no measured value. The valence edge of Si is its bulk's, at the layer's middle in the clean stack, in each functional's own bands, and a crystal's includes spin–orbit coupling. Its distance from this cell's last filled level is our DFT code's, with r²SCAN's for PBEsol. A measurement from the Fermi level is higher by that level's height over the edge. An IAO charge is an atom's charge in our DFT code's intrinsic atomic orbitals, in HSE06, without the hole. Atoms keep their numbers in the clean stack. A depth counts from the plane that divides two layers, which an interface's own atoms can lie on either side of. Both interfaces are Si(001) under SiO₂. Added atoms follow the last. A change is an atom's binding energy with the defect, less its own in the clean stack. Places in Å count from the defect's centre, with z across the layers.", "mean_lines_of_the_clean_stack": [{"line": "Si 2p", "layer": "Si", "inner_atoms": 72, "of_which_a_hole_counts_in_the_mean": 1, "shift_eV": "the zero", "Si 2p binding energy from the valence edge of Si, eV": {"HSE06": 99.15, "r²SCAN": 99.28, "PBEsol": 99.6}, "standard_deviation_of_their_initial_state_shifts_in_PBEsol_eV": 0.08, "slope_of_the_layer's_initial_state_shifts_along_z_in_PBEsol_eV_per_nm": -0.02, "part of the line that is screening by the other layers, in the continuum model, eV": 0.02}, {"line": "Si 2p", "layer": "amorphous SiO₂", "inner_atoms": 17, "of_which_a_hole_counts_in_the_mean": 3, "shift_eV": {"HSE06": 4.18, "r²SCAN": 4.29, "PBEsol": 3.9}, "Si 2p binding energy from the valence edge of Si, eV": {"HSE06": 103.33, "r²SCAN": 103.57, "PBEsol": 103.5}, "standard_deviation_of_their_initial_state_shifts_in_PBEsol_eV": 0.23, "slope_of_the_layer's_initial_state_shifts_along_z_in_PBEsol_eV_per_nm": 0.71, "part of the line that is screening by the other layers, in the continuum model, eV": -0.23}, {"line": "O 1s", "layer": "amorphous SiO₂", "inner_atoms": 27, "of_which_a_hole_counts_in_the_mean": 3, "shift_eV": "the zero", "O 1s binding energy from the valence edge of Si, eV": {"HSE06": 532.31, "r²SCAN": 532.62, "PBEsol": 532.79}, "standard_deviation_of_their_initial_state_shifts_in_PBEsol_eV": 0.16, "slope_of_the_layer's_initial_state_shifts_along_z_in_PBEsol_eV_per_nm": 0.71, "part of the line that is screening by the other layers, in the continuum model, eV": -0.23}], "the_same_atoms_in_the_clean_stack": [{"atom": "Si93", "place": "2.1 Å into the Si from interface 1", "bonds_angstrom": {"Si82": 2.35, "Si100": 2.361, "Si87": 2.368, "Si101": 2.384}, "iao_charge": -0.1, "Si 2p shift, eV": {"HSE06": -0.03, "r²SCAN": -0.03, "PBEsol": -0.04}, "parts_of_PBEsol's_shift_eV": {"initial_state": -0.12, "final_state": 0.08}}, {"atom": "O174", "place": "1.5 Å into the amorphous SiO₂ from interface 1", "bonds_angstrom": {"Si135": 1.625, "Si105": 1.654}, "bond_angles_degrees": [132], "iao_charge": -0.91, "O 1s shift, eV": {"HSE06": -0.81, "r²SCAN": -0.82, "PBEsol": -0.83}, "parts_of_PBEsol's_shift_eV": {"initial_state": 0.0, "final_state": -0.83}}], "with_the_defect": [{"charge": "0", "net_spin_moment_mu_B": 0, "Fermi levels at which our DFT code's HSE06 has it lowest of the charges that stayed at the defect, in eV over the valence edge of Si where that layer comes nearest, in a gap of 1.13 eV": [0.0, 1.13], "place": "0.8 Å into the Si from interface 1", "new_bonds_angstrom": {"Si92–P209": 2.27, "Si93–P209": 2.3, "Si105–P209": 2.24}, "atoms_with_a_hole": [{"atom": "P209", "which": "added", "place": "0.8 Å into the Si from interface 1", "bonds_angstrom": {"Si105": 2.241, "Si92": 2.272, "Si93": 2.304}, "bond_angles_degrees": [98, 108, 108], "iao_charge": -0.28, "P 2p₃/₂ binding energy from the valence edge of Si, eV": {"HSE06": 128.32, "r²SCAN": 128.52, "PBEsol": 128.77}}, {"atom": "Si93", "which": "bonded to the added P", "place": "2.1 Å into the Si from interface 1", "bonds_angstrom": {"P209": 2.304, "Si82": 2.358, "Si87": 2.375, "Si101": 2.41}, "iao_charge": 0.02, "Si 2p shift, eV": {"HSE06": 0.34, "r²SCAN": 0.33, "PBEsol": 0.28}, "parts_of_PBEsol's_shift_eV": {"initial_state": 0.21, "final_state": 0.07}, "change_eV": {"HSE06": 0.37, "r²SCAN": 0.36, "PBEsol": 0.32}, "parts_of_PBEsol's_change_eV": {"initial_state": 0.33, "final_state": -0.01}}, {"atom": "O174", "which": "3.0 Å from the defect's centre", "place": "1.4 Å into the amorphous SiO₂ from interface 1", "bonds_angstrom": {"Si135": 1.628, "Si105": 1.65}, "bond_angles_degrees": [133], "iao_charge": -0.91, "O 1s shift, eV": {"HSE06": -0.77, "r²SCAN": -0.79, "PBEsol": -0.79}, "parts_of_PBEsol's_shift_eV": {"initial_state": 0.04, "final_state": -0.83}, "change_eV": {"HSE06": 0.04, "r²SCAN": 0.04, "PBEsol": 0.04}, "parts_of_PBEsol's_change_eV": {"initial_state": 0.04, "final_state": 0.0}}], "near_atoms_angstrom": {"P209": [0.0, 0.0, 0.0], "Si105": [1.39, -1.13, 1.35], "Si92": [-1.02, -1.51, -1.36], "Si93": [1.6, 1.11, -1.23], "O174": [2.0, 0.13, 2.21], "O200": [0.71, -2.12, 2.48], "Si82": [0.27, 2.55, -2.53], "O107": [-2.88, 2.05, -0.82], "Si83": [-2.46, -0.3, -2.76], "Si99": [-2.11, -3.14, -0.04], "Si103": [2.95, -2.58, 0.32], "Si84": [0.36, -2.84, -2.72], "Si87": [2.95, -0.21, -2.67], "O190": [-2.86, -2.52, 1.27], "Si101": [3.31, 2.29, -0.01], "O108": [-1.6, 3.78, 0.32], "Si135": [1.69, 0.69, 3.71]}, "PBEsol's initial-state changes of the near atoms' lines, with no hole, eV": {"Si105 2p": 0.25, "Si92 2p": 0.32, "Si93 2p": 0.33, "O174 1s": 0.04, "O200 1s": 0.04, "Si82 2p": 0.0, "O107 1s": -0.04, "Si83 2p": 0.01, "Si99 2p": 0.05, "Si103 2p": 0.05, "Si84 2p": -0.05, "Si87 2p": -0.03, "O190 1s": 0.0, "Si101 2p": 0.07, "O108 1s": -0.04, "Si135 2p": 0.02}}], "agreement_of_the_functionals_on_the_changes": {"margin": 0.1, "all methods": {"on_each_atom's_sign": {"agree": 1, "disagree": 0, "too_close_to_tell": 1}, "on_each_pair's_order": {"agree": 1, "disagree": 0}}, "r²SCAN against HSE06": {"on_each_atom's_sign": {"agree": 1, "disagree": 0, "too_close_to_tell": 1}, "on_each_pair's_order": {"agree": 1, "disagree": 0}, "mean_difference": -0.005, "mean_absolute_difference_as_percent_of_the_mean_size": 2.4, "mean_absolute_difference_in_changes_between_atoms_as_percent_of_their_mean_size": 3.0}, "PBEsol against HSE06": {"on_each_atom's_sign": {"agree": 1, "disagree": 0, "too_close_to_tell": 1}, "on_each_pair's_order": {"agree": 1, "disagree": 0}, "mean_difference": -0.025, "mean_absolute_difference_as_percent_of_the_mean_size": 12.2, "mean_absolute_difference_in_changes_between_atoms_as_percent_of_their_mean_size": 15.2}}, "median minutes for one hole on 32 CPUs, with each functional starting from the last one's orbitals": {"PBEsol": 2.2, "r²SCAN": 3.2, "HSE06": 10.7}, "run_times": ["single points of the ground state in VASP, in PBEsol, then r²SCAN, then HSE06, 2 runs (207 to 208 atoms): 1,241 to 1,495 s each on 32 vCPUs (AMD EPYC).", "single points with a core hole in VASP, in PBEsol, then r²SCAN, then HSE06, 12 runs (207 to 208 atoms): 699 to 1,185 s each on 32 vCPUs (AMD EPYC, Intel Xeon)."]}